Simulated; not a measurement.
{"formula": "YSc2Mg", "space_group": "P4mm", "property": "relaxed structure and formation energy", "method": {"name": "r²SCAN", "program": "dft", "known_error": "On alloys and other crystals with few anions or none in our tests, it missed measured formation enthalpies by 0.05 eV per atom and volumes by 1.5% on average. Its competing phases and elements may have used any of our builds. Put on one zero, their energies agreed within 0.13 meV per atom in nine of ten, but about one magnetic run in fifty ended in another state."}, "notes": ["A learned potential took the relaxation's first steps, and DFT finished it. No distortion of lower symmetry was looked for, except any that an order of spins or orbitals brings, so the crystal may be unstable against one.", "The hull is built from a list of measured and predicted phases of these elements, in the same method. Most of those were relaxed by a learned potential and then loosely by DFT, which in a few left the potential's cell as it was.", "In our tests the cohesive energies of 22 transition metals missed by 0.4 eV per atom on average, and a compound carries its elements' errors in proportion.", "The states at the Fermi level are averaged over about 0.1 eV.", "A label such as Sc1 counts that element's sites, in the structure's order.", "The formation energy is relative to hcp Y (ferromagnetic in r²SCAN, unlike the real metal; the moments lower that metal by about 40 meV per Y atom), hcp Sc (ferromagnetic in r²SCAN, unlike the real metal; the moments lower that metal by about 40 meV per Sc atom) and hcp Mg.", "Our list of phases has no other structure of this formula, so none was compared.", "r²SCAN can give a metal moments that are too large, or that the real one lacks, and can choose the wrong order."], "caution": "Some of these results are doubtful; see the notes after them.", "values": {"formation_energy_eV_per_atom": -0.002, "energy_above_hull_meV_per_atom": 54, "cohesive_energy_eV_per_atom": 3.47, "band_gap_eV": 0.0, "states_at_fermi_level_per_eV_per_atom": 0.91, "unenhanced_sommerfeld_coefficient_mJ_per_K2_per_mol_of_atoms": 2.14, "density_g_per_cm3": 3.19, "volume_Å3_per_atom": 26.44, "magnetic_order": "ferrimagnetic", "kind_of_order_is_decided_in_this_method": false, "net_moment_μB_per_formula_unit": 0.55, "dimensions_of_bonding": 3, "is_polar": true, "nearest_neighbours_Å": {"Sc–Mg": 3.16, "Sc–Sc": 3.19, "Y–Mg": 3.37}, "neighbours": {"Y": "4 Mg at 3.37 Å, 4 Sc at 3.39 Å and 4 Y at 3.54 Å [cuboctahedron]", "Sc1": "4 Mg at 3.16 Å and 8 Sc (4 at 3.19 and 4 at 3.54 Å) [distorted cuboctahedron]", "Sc2": "8 Sc (4 at 3.19 and 4 at 3.54 Å) and 4 Y at 3.39 Å", "Mg": "4 Sc at 3.16 Å, 4 Y at 3.37 Å and 4 Mg at 3.54 Å"}, "lowest_mixture_of_other_formulas": [{"formula": "YMg", "space_group": "Pm-3m", "share_of_atoms": 0.5, "formation_energy_eV_per_atom": -0.112, "structure_is_from": "the Materials Project"}, {"formula": "Sc", "share_of_atoms": 0.5}], "energy_above_that_mixture_meV_per_atom": 54}, "structure": {"cell": {"a": 3.543, "c": 8.425}, "sites": [["Y", "1a", 0, 0, 0], ["Sc", "1a", 0, 0, 0.4955], ["Sc", "1b", 0.5, 0.5, 0.7293], ["Mg", "1b", 0.5, 0.5, 0.2674]], "relaxed_in": "r²SCAN", "before_relaxation": {"source": "a calculated one from the Alexandria database", "space_group": "P4mm", "cell": {"a": 3.451, "c": 8.767}, "sites": [["Y", "1a", 0, 0, 0], ["Sc", "1a", 0, 0, 0.4962], ["Sc", "1b", 0.5, 0.5, 0.7324], ["Mg", "1b", 0.5, 0.5, 0.2634]]}}, "notes_on_the_results": {"notes": ["The magnetic order is undecided, since the lowest states are too close to rank with confidence."]}, "run_times": {"relaxation_and_ground_state": ["The learned potential PET-MAD, first guess at the structure, which DFT may not use (4 atoms): 12 s on 4 vCPUs (AMD EPYC).", "r²SCAN single point, 21 runs: from 9 s (4 atoms, 384 k-points, light settings) to 51 s (8 atoms, 256 k-points, spin-polarised, light settings) on 4 vCPUs, summing to 9.2 min.", "r²SCAN single point, 4 runs (8 atoms, spin-polarised): from 19 s (192 k-points, light settings) to 49 s (256 k-points, light settings) on 16 vCPUs (AMD EPYC), summing to 2.0 min.", "r²SCAN relaxation, 2 runs (4 atoms, 384 k-points, spin-polarised): 30 s (4 steps) and 35 s (6 steps) on 4 vCPUs (AMD EPYC).", "r²SCAN relaxation, 5 runs (spin-polarised): from 19 s (8 atoms, 256 k-points, 6 steps) to 70 s (4 atoms, 1,960 k-points, 8 steps) on 16 vCPUs (AMD EPYC), summing to 3.2 min.", "r²SCAN single point, 5 runs (8 atoms, spin-polarised, light settings): from 89 s to 2.3 min (both of those: 243 k-points) on 4 vCPUs (AMD EPYC), summing to 9.9 min.", "r²SCAN single point, 2 runs (8 atoms, spin-polarised, light settings): 90 s (192 k-points) and 3.8 min (256 k-points) on 16 vCPUs (AMD EPYC).", "r²SCAN single point with band energies (4 atoms, 2,048 k-points, bands at 205 k-points, spin-polarised): 21 s on 16 vCPUs (AMD EPYC).", "Together these used 4.3 vCPU-hours."]}}